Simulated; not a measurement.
{"formula": "Zr4Mo3", "space_group": "P6/mmm", "property": "optical response and colour of a metal", "method": {"name": "r²SCAN", "program": "dft", "known_error": "In our tests on 21 metals, its reflectance near 633 nm missed the measured one by 4 percentage points in the median, but by 19 to 28 in copper, TiN and AuAl₂, and in an earlier test by 38 in VN."}, "notes": ["The spectrum is that of independent particles, without local fields or spin–orbit coupling. The free electrons' damping isn't calculated, but taken as 0.1 eV. The transitions between bands are smeared by 0.1 eV, and their lifetimes, which would smooth peaks and dips, are left out.", "A reflectance is a flat surface's at normal incidence, and the colour is that of its mirror reflection in daylight. They and ε are means over polarisations. The film is free-standing and has that mean ε, and the sunlight is AM1.5G. The sphere is far smaller than the wavelength, and a value for a range is a mean over photon energy.", "The lowest plasmon is taken as the first energy at which ε₁ rises through zero with an ε₂ under 2, or under 5 if that zero is sharp. The strongest peak of energy loss can lie far higher. Over 8 eV ε₁ often grazes zero, so the plasmon can be many eV wide, and another zero could have counted. Its energy hasn't been tested against measurement."], "values": {"unscreened_plasma_energy_of_free_electrons_eV": 4.26, "least_unscreened_plasma_energy_over_polarisations_eV": 3.64, "polarisation_of_plasmon_and_onset": "across c", "lowest_plasmon_eV": 10.03, "interband_onset_eV": null, "reflectance_percent": {"450 nm": 63, "550 nm": 64, "633 nm": 66, "650 nm": 66}, "permittivity_at_633_nm": {"ε1": -7.1, "ε2": 36}, "interband_ε2": {"0.5 eV": 80, "0.75 eV": 52, "1 eV": 45, "1.25 eV": 52, "1.5 eV": 49, "2 eV": 35, "3 eV": 21, "5 eV": 8.3}, "plasmonic_quality_−ε1/ε2_at_633_nm": 0.2, "colour_CIELAB": {"L*": 84, "a*": 2, "b*": 1, "C*": 2}, "sunlight_absorbed_by_an_opaque_piece_percent": 34, "daylight_through_a_10_nm_film_percent": 14, "width_of_hyperbolic_range_eV": 0.0, "absorption_of_a_small_sphere_in_water_um2_per_um3": {"400 to 700 nm": 10, "700 to 1350 nm": 2.8}, "mean_interband_ε2_from_800_to_2500_nm": 52}, "structure": {"cell": {"a": 5.23, "c": 5.79}, "sites": [["Zr", "2c", "1/3", "2/3", 0], ["Zr", "2e", 0, 0, 0.2371], ["Mo", "3g", 0.5, 0, 0.5]], "relaxed_in": "r²SCAN", "starting_structure": "a calculated one from the Alexandria database"}, "ground_state": {"method": "r²SCAN", "program": "dft", "energy_above_hull_meV_per_atom": 43, "magnetic_order": "none"}, "notes_on_the_results": {"notes": ["The free electrons' plasma energy is 4.26 eV (4.5 across c and 3.6 along c). The plasmon is given for light polarised across c, where the crystal conducts best. That polarisation's ε₁ first rises through zero at 0.97 eV, but with an ε₂ of 53 that is too damped to count as a plasmon. The lowest zero that is sharp, or has little loss, is the plasmon at 10.03 eV.", "For light polarised across c, the ε₂ of the transitions between bands is already over 1 at 0.3 eV, the lowest energy that is looked at, so no onset is given. A clear window, in which it stays under 1 just above the plasmon, is looked for only where the plasmon lies under 5 eV.", "At 633 nm, depending on the polarisation, it reflects 67% across c and 63% along c, a contrast of 4 points.", "The absorption of a small sphere of it in water has no strong, clear peak between 0.5 and 5 eV, but rises to 60 μm² per μm³ by 5 eV. The sphere's plasmon needs ε₁ near −3.5 and a small ε₂.", "From 1.23 eV to 1.60 eV, ε₁ is negative for one polarisation and positive for another, and that is the widest of several such stretches. But to count as hyperbolic it has to be larger in size than ε₂ in both, and no such range is 0.05 eV wide. Within that stretch it comes nearest at 1.40 eV, where ε is −7.2 + 51i across c and 21 + 45i along c."]}, "run_times": {"this_property": ["r²SCAN single point with independent-particle optics (7 atoms, 648 k-points, 122 bands, k·p interpolation between the k-points): 73 s on 4 vCPUs (AMD EPYC)."]}}